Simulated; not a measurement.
{"formula": "Ba5Sr2Ca", "space_group": "Pmc2_1", "property": "magnetic ground state among collinear orders", "method": {"name": "r²SCAN", "program": "dft", "known_error": "On metals with no moment on V to Ni or in an f shell in our tests, it told rightly whether a magnet has a net moment or is an antiferromagnet in 4 of 7, gave moments to 7 of 18 that have no magnetic order, and made weak magnets' moments several times too large. Its competing phases and elements may have used any of our builds. Put on one zero, their energies agreed within 0.13 meV per atom in nine of ten, but about one magnetic run in fifty ended in another state."}, "notes": ["The moments are spins alone, and a site's is that within a sphere whose radius is about 0.4 of its atom's shortest bond.", "A label such as Ba3 counts that element's sites, in the structure's order."], "caution": "Some of these results are doubtful; see the notes after them.", "structure": {"cell": {"a": 6.765, "b": 16.876, "c": 8.594}, "sites": [["Ba", "2a", 0, 0.0038, 0], ["Ba", "2a", 0, 0.2488, 0.3886], ["Ba", "2a", 0, 0.492, 0.8131], ["Ba", "2b", 0.5, 0.1308, 0.7248], ["Ba", "2b", 0.5, 0.3695, 0.0794], ["Sr", "2b", 0.5, 0.1254, 0.2221], ["Sr", "2b", 0.5, 0.3711, 0.582], ["Ca", "2a", 0, 0.2478, 0.8929]], "relaxed_in": "r²SCAN", "starting_structure": "a calculated one from the Alexandria database"}, "values": {"magnetic_order": "antiferromagnetic", "kind_of_order_is_decided_in_this_method": false, "net_moment_μB_per_formula_unit": 0.0}, "ground_state": {"method": "r²SCAN", "program": "dft", "energy_above_hull_meV_per_atom": 25}, "notes_on_the_results": {"notes": ["By their coarse meshes of k-points, the list's energies can be several meV off.", "The crystal's relaxation began in space group Pbam with 16 atoms in the primitive cell, and didn't keep that symmetry.", "The magnetic order is undecided, since the lowest states are too close to rank with confidence. One of them has a net moment of 0.4 μB per formula unit, and the values are for another. Spins are parallel out to 4.31 Å, and opposed in all of the Ba3–Ba3 pairs at 6.76 Å and in all at 8.02 Å. The spins form alternating (110) layers, 6.3 Å apart. Only some starts reach its moments, and DFT often gives such a metal moments that the real one lacks, so this one's may not be real.", "This is the lowest state found from 16 collinear starts. The list's distances and energies, per magnetic atom, are from rougher runs with fewer k-points, on one structure close to the final one. The order that ends lowest has all at 6.76 Å, none at 8.59 Å and half at 9.47 Å opposed. With the two compared states relaxed and with the full k-points, this state lies 2.8 meV per magnetic atom below parallel spins. The atoms that count as magnetic here are 1/5 of the Ba."]}}